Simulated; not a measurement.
{"formula": "Rb2KV2F7", "space_group": "I4/mmm", "property": "band gap", "method": {"name": "HSE06, without phonons or spin–orbit coupling", "program": "dft", "known_error": "In our tests on 44 magnetic insulators of 3d metals, HSE06 missed the measured gap, mostly an edge of absorption, by 0.7 eV on average, and was usually too wide."}, "notes": ["Whether the gap is direct is judged in the zone of the magnetic cell, which is twice as large as the crystal's primitive cell and folds its bands.", "Excitations within a partly filled d shell can absorb light far below this gap.", "The remaining notes are on the crystal's structure and ground state.", "r²SCAN+U can choose the wrong magnetic order, or give one to a crystal that really has none."], "structure": {"cell": {"a": 4.159, "c": 22.058}, "sites": [["Rb", "4e", 0, 0, 0.1846], ["K", "2a", 0, 0, 0], ["V", "4e", 0, 0, 0.406], ["F", "2b", 0, 0, 0.5], ["F", "4e", 0, 0, 0.3115], ["F", "8g", 0, 0.5, 0.0918]], "relaxed_in": "r²SCAN+U (U = 1 eV on V)", "starting_structure": "a calculated one from the Alexandria database"}, "values": {"band_gap_eV": 3.4, "gap_type": "direct", "least_direct_gap_eV": 3.4, "sizes_of_the_largest_moments_within_atomic_spheres_μB": {"V": 2.27}}, "ground_state": {"method": "r²SCAN+U", "program": "dft", "energy_above_hull_meV_per_atom": 2, "band_gap_eV": 2.51, "magnetic_order": "antiferromagnetic"}, "run_times": {"this_property": ["HSE06 single point with band energies (24 atoms, 20 k-points, bands at 5 k-points, spin-polarised): 63 s on 16 vCPUs (Intel Xeon)."]}}